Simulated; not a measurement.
{"formula": "Y6GaP2S3", "space_group": "C2/m", "property": "plasma frequency and Fermi velocity", "method": {"name": "r²SCAN", "program": "The DFT code and BoltzTraP2 26.3.1", "known_error": "In our tests on 28 metals, its plasma frequencies missed the measured ones by 13% in the median and were mostly too high, most of all in the magnets Fe and FeSn, at 1.7 and 2.6 times the measured."}, "notes": ["BoltzTraP2 interpolated the bands from 614 irreducible k-points. The sums over the Fermi surface are at 300 K, without spin–orbit coupling. The plasma frequency is Drude's, unscreened. All electrons are taken to have one mean free path λ, which isn't calculated. Correlations that make electrons heavier are left out."], "structure": {"cell": {"a": 17.483, "b": 3.949, "c": 8.077, "beta": 103.41}, "sites": [["Y", "4i", 0.166, 0, 0.0884], ["Y", "4i", 0.1695, 0, 0.5779], ["Y", "4i", 0.499, 0, 0.7459], ["Ga", "2a", 0, 0, 0], ["P", "4i", 0.3326, 0, 0.6646], ["S", "2c", 0, 0, 0.5], ["S", "4i", 0.3312, 0, 0.1688]], "relaxed_in": "r²SCAN", "starting_structure": "a calculated one from the Alexandria database"}, "values": {"plasma_frequency_eV": 3.21, "rms_fermi_velocity_1e5_m_per_s": 5.91, "resistivity_times_mean_free_path_1e-16_ohm_m2": 29.3, "lowest_plasma_frequency_eV": 2.96, "highest_plasma_frequency_eV": 3.37, "resistivity_times_mean_free_path_along_best_axis_1e-16_ohm_m2": 26.5, "resistivity_times_mean_free_path_along_worst_axis_1e-16_ohm_m2": 34.6}, "ground_state": {"method": "r²SCAN", "program": "dft", "energy_above_hull_meV_per_atom": 34, "magnetic_order": "none"}, "notes_on_the_results": {"notes": ["The plasma frequency is 3.37 eV at 26° from the normal to the ab plane, 3.30 along b and 2.96 at 4° from [10−1], with a root mean square of 3.21. On their own k-mesh, these sums have 0.26 states per eV and atom at the Fermi level.", "The resistivity times λ is 26.5 × 10⁻¹⁶ Ω m² at 17° from the normal to the ab plane, 28.0 along b and 34.6 at 17° from a, with a harmonic mean of 29.3."]}, "run_times": {"this_property": ["r²SCAN single point with band energies, 5 runs (12 atoms, 200 k-points): from 24 s (bands at 86 k-points) to 44 s (bands at 320 k-points) on 16 vCPUs (Intel Xeon), summing to 2.5 min.", "BoltzTraP2, band interpolation and Boltzmann transport, 3 runs (12 atoms, 4 bands): from 3 s (86 irreducible k-points) to 5 s (239 irreducible k-points) on 4 vCPUs (AMD EPYC), summing to 11 s.", "Together these used 40 vCPU-minutes."]}}